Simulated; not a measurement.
{"formula": "Ca3CeTi4O12", "space_group": "Pm", "property": "Bader charges", "method": {"name": "r²SCAN+U (U = 1 eV on Ce and 1.4 eV on Ti), with Bader's analysis of the density", "program": "our DFT code", "known_error": "In our tests on over 100 crystals, our DFT code's and VASP's mean charges of an element differed by 0.01 e in the median, and by about 0.3 e at most, in perchlorates, where our DFT code's match a calculation with all the electrons."}, "notes": ["A Bader charge is not an oxidation state: in a salt it's usually smaller, and in an alloy it also counts how the atoms share the space.", "Our own script averages the atoms' charges, and gives any maximum of the density on a bond between two like atoms of a non-metal or metalloid to those atoms.", "Electrons between the atoms, as in an electride, count as an atom's unless the density has a maximum there.", "The remaining notes are on the crystal's structure and ground state.", "r²SCAN+U can choose the wrong magnetic order, or give one to a crystal that really has none."], "caution": "The crystal's structure or ground state is in some doubt; see the notes after the results.", "values": {"mean_charges_e": {"Ca": 1.61, "Ce": 2.14, "Ti": 2.3, "O": -1.35}, "mean_basin_volumes_Å3": {"Ca": 11.5, "Ce": 16.3, "Ti": 6.9, "O": 12.6}}, "structure": {"cell": {"a": 5.416, "b": 7.705, "c": 5.488, "beta": 90.13}, "sites": [["Ca", "1a", 0, 0, 0], ["Ca", "1a", 0.4843, 0, 0.5053], ["Ca", "1b", 0.5013, 0.5, 0.5873], ["Ce", "1b", 0.9855, 0.5, 0.0837], ["Ti", "2c", 0.4916, 0.2453, 0.0447], ["Ti", "2c", 0.9931, 0.2461, 0.5446], ["O", "1a", 0.57, 0, 0.0709], ["O", "1a", 0.914, 0, 0.5604], ["O", "1b", 0.0701, 0.5, 0.5354], ["O", "1b", 0.4225, 0.5, 0.0225], ["O", "2c", 0.1979, 0.2127, 0.2516], ["O", "2c", 0.2822, 0.2081, 0.7563], ["O", "2c", 0.7023, 0.2944, 0.3332], ["O", "2c", 0.7825, 0.2858, 0.8346]], "relaxed_in": "r²SCAN+U (U = 1 eV on Ce and 1.4 eV on Ti)", "starting_structure": "a guess, made by putting other elements into another crystal's structure, and relaxing or resizing it with learned potentials"}, "ground_state": {"method": "r²SCAN+U", "program": "our DFT code", "energy_above_hull_meV_per_atom": 0, "magnetic_order": "ferrimagnetic"}, "notes_on_the_results": {"notes": ["The remaining notes are on the crystal's structure and ground state.", "The ground state's Fermi level lies about 1.0 eV above a gap of about 2.5 eV, with 2 electrons between them for every 20 atoms.", "The crystal comes out as a metal with its U, which suits insulators: a U favours moments, and an order of charges or orbitals that would open a gap can be missed."]}, "run_times": {"this_property": ["Our DFT code, r²SCAN+U single point with Bader charges (20 atoms, 392 k-points, spin-polarised): 4.0 min on 16 vCPUs (Intel Xeon)."]}}